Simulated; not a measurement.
{"formula": "NaMgF3", "space_group": "Pnma", "property": "the elastic constants, and the bulk, shear and Young's moduli", "method": {"name": "small strains, starting from the crystal as relaxed in PBEsol", "program": "our DFT code", "run_in": "PBEsol", "as_run": ["Our DFT code strained the relaxed crystal, in PBEsol."], "in_general": "The cell is strained slightly along each independent direction, its atoms are relaxed, and the elastic constants are read from the stresses, in the ground state's own method and magnetic order. The moduli are Hill's means for a dense polycrystal at 0 K. They say how a perfect crystal gives at first, and nothing of when it yields or breaks. Our DFT code, VASP or ABINIT gives the forces and stresses, and our own scripts fit the constants to them. Outside our DFT code they also relax the atoms, and they correct VASP's stress for its cutoff."}, "notes": ["Our DFT code strained the relaxed crystal, in PBEsol."], "values": {"bulk_modulus_in_GPa": 72, "shear_modulus_in_GPa": 43, "Young's_modulus_in_GPa": 108}, "structure": {"cell": {"a": 5.506, "b": 7.667, "c": 5.355}, "sites": [["Na", "4c", 0.0495, 0.25, 0.4868], ["Mg", "4a", 0, 0, 0], ["F", "4c", 0.4687, 0.25, 0.5938], ["F", "8d", 0.205, 0.5491, 0.7024]], "relaxed_in": "PBEsol", "starting_structure": "a measured one from the Crystallography Open Database"}, "notes_on_the_results": {"notes": ["Elastic constants in GPa (atoms relaxed under strains of about 1%, x along a and y in the plane of a and b): C₁₁ = 136, C₁₂ = 41.3, C₁₃ = 50.2, C₂₂ = 135, C₂₃ = 37.1, C₃₃ = 120, C₄₄ = 38.8, C₅₅ = 46.0, C₆₆ = 43.6.", "A polycrystal, by Hill's mean: bulk modulus 71.9 GPa, shear modulus 43.0 GPa, Young's modulus 108 GPa, Poisson's ratio 0.25."]}, "run_times": {"this_calculation": ["Our DFT code, PBEsol relaxation in a fixed cell for the elastic constants, 7 runs (20 atoms, 90 k-points): from 8 s (3 steps) to 17 s (5 steps) on 16 vCPUs, summing to 97 s."]}}